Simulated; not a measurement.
{"formula": "Cu2MnSnSe4", "space_group": "I-42m", "property": "lattice thermal conductivity", "of": {"temperature_K": 600}, "method": {"name": "the phonons' Boltzmann equation with three-phonon, four-phonon and isotope scattering but none by spins, and wave-like tunnelling between branches, on forces from r²SCAN", "program": "The DFT code, phono3py 4.13 and FourPhonon 1.3, with our own scripts for the force constants", "known_error": "In our tests near 300 K, some in PBEsol, crystals that were too anharmonic for this method or had imaginary modes came out at 0.3 to 4 times the measured value."}, "notes": ["The crystal is taken as perfectly ordered, and any mixing of its elements on one kind of site, as in a solid solution, would usually lower the conductivity, and greatly if their masses differ widely.", "Wavevectors q are in the reciprocal axes of the conventional cell.", "The values leave out spin–orbit coupling.", "The remaining notes are on the crystal's structure and ground state.", "r²SCAN can choose the wrong magnetic order, or give one to a crystal that really has none."], "caution": "Some of these results are doubtful; see the notes after them.", "values": {"conductivity_W_per_m_K": null}, "structure": {"cell": {"a": 5.764, "c": 11.408}, "sites": [["Cu", "4d", 0, 0.5, 0.25], ["Mn", "2a", 0, 0, 0], ["Sn", "2b", 0, 0, 0.5], ["Se", "8i", 0.2468, 0.2468, 0.1362]], "relaxed_in": "r²SCAN", "starting_structure": "a calculated one from the Materials Project"}, "ground_state": {"method": "r²SCAN", "program": "dft", "energy_above_hull_meV_per_atom": 12, "magnetic_order": "antiferromagnetic"}, "notes_on_the_results": {"notes": ["The conductivity isn't settled, since in displacements as large as thermal motion's at 600 K the cubic forces are 32.3% of the harmonic ones, and we trust force constants of the lattice at rest only up to 30%. The fitted force constants give no imaginary phonon.", "Its phonons' widths are on average 8.2% of their frequencies, where we trust this perturbation theory only up to 8%. Without four-phonon scattering, whose calculated rates are unsure once they are so high, the mean width would be 4.8%. The solution itself came to 2.13 W/(m K), as a mean over directions. That and the figures below may be far off, and count as no values. In our tests, crystals that were too anharmonic mostly came out at 0.4 to 0.9 times their measured conductivities, but CuI at 4 times. The force constants were fitted to the forces in 68 randomly displaced supercells, without the long-range forces of Born charges, for which the crystal's gap in r²SCAN is too narrow.", "By direction, the solution came to 2.15 W/(m K) in the plane of a and b, and 2.09 along c.", "The forces are those of the antiferromagnetic state that was calculated, at 0 K. Its spins then have less symmetry than the crystal, so the fit averages the force constants over their domains, and misses the harmonic forces by 1.0%. Heat that the spins carry is left out, and so is their scattering of phonons. That scattering would lower the lattice's part, above all where the spins are disordered. In our test at 300 K, MnF₂, MnO and MnTe, and NiO and Fe₂O₃ with a U, came out at 0.7 to 1.4 times their measured conductivities, but Cr₂O₃ at 3.4 times.", "The heat capacity is 1.73 MJ/(m³ K). In displacements as large as classical thermal motion's, the cubic forces are 32% of the harmonic ones. The strongest bonds set that figure, which says little of a loosely held atom. Over all the modes, most of which carry little heat, the phonons' widths are on average 8.2% of their frequencies, and would be 4.8% without four-phonon scattering. Four-phonon collisions make 29% of the scattering of those that carry the heat.", "Half of the heat is carried by phonons below 26 cm⁻¹, and nine tenths below 72, in a spectrum that reaches 241 and whose widest gap runs from 193 to 205. Half is carried by free paths of over 61 nm, in modes that hold 0.39% of the heat capacity. Half is carried by phonons that are faster than 2.1 km/s, and half by those that live longer than 29 ps. These medians follow whichever modes still carry the heat, so more scattering can raise them.", "By frequency, 33% of the heat is carried below 20 cm⁻¹, and from there, in steps of 10 cm⁻¹, the shares are 23, 20, 7, 3, 4, 2, 2 and 3%, with 3% above 100. By branch, counted from the lowest at each wavevector, the first 6 carry 33, 31, 20, 1, 2 and 2%, and the other 18 together 11%.", "These are the 8 modes with the largest shares of the heat on this mesh of 1,210 wavevectors, each with its number of equivalent wavevectors, its frequency, speed and lifetime, and their joint share: branch 3 at q = (1/11, 0, 0), ×4, 20 cm⁻¹, 3.7 km/s, 60 ps, 5.4%; branch 2 at q = (1/11, 0, 1/5), ×8, 18 cm⁻¹, 2.3 km/s, 71 ps, 4.4%; branch 2 at q = (1/11, 0, 0), ×4, 13 cm⁻¹, 2.4 km/s, 120 ps, 4.3%; branch 1 at q = (1/11, 0, 0), ×4, 12 cm⁻¹, 2.3 km/s, 120 ps, 3.9%; branch 3 at q = (0, 0, 1/5), ×2, 22 cm⁻¹, 3.8 km/s, 71 ps, 3.8%; branch 3 at q = (1/11, 0, 1/5), ×8, 32 cm⁻¹, 3.9 km/s, 19 ps, 3.4%; branch 1 at q = (1/11, 0, 1/5), ×8, 12 cm⁻¹, 1.6 km/s, 120 ps, 3.3%; branch 2 at q = (1/11, 1/11, 1/5), ×8, 17 cm⁻¹, 1.8 km/s, 77 ps, 2.5%. The modes nearest Γ also stand for the longer waves that the mesh misses, so their shares, and those of the lowest frequencies, depend on the mesh. The four-phonon rates are sampled at random, so the lifetime and share of a mode that is scattered mostly that way can be far off.", "It would be 41% higher without four-phonon scattering, the same with one isotope of each element, and 1% lower by relaxation times, which treat every collision as resisting the flow. Tunnelling between modes gives 8% of it, or 0.17 W/(m K), which is left out of the shares of the heat above. Our own correction for the longest sound waves, which phono3py's mesh samples poorly, gives 15% of the conductivity. In grains of 100 nm, whose walls scatter every phonon, it is 1.31 W/(m K), or 62% as much. Of the heat in those grains, tunnelling aside, half is carried below 35 cm⁻¹ and nine tenths below 90, and the lowest three branches carry 73%. With the bulk crystal's tunnelling, the conductivity within such a grain is 1.36 W/(m K) along a, 1.36 along b and 1.22 along c. Tunnelling isn't calculated again for the mean values without four-phonon scattering, with one isotope of each element and in grains, but is held at 0.17 W/(m K).", "By the fitted force constants, the lowest optical mode at Γ is 55 cm⁻¹, moving the atoms mostly perpendicular to c, with 40% of its kinetic energy on Se, 33% on Cu, 14% on Mn and 13% on Sn; and the lowest mode of the waves that double the cell, at q = (1/2, 1/2, 0), is 41 cm⁻¹, moving the atoms mostly perpendicular to c, with 53% of its kinetic energy on Cu and 47% on Se.", "At 600 K its phonons are strongly damped. Heat then also shifts their frequencies, which is left out, and can change the value by a third or more.", "A separate calculation of its harmonic spectrum, by frozen waves, found no imaginary mode at its own wavevectors.", "The remaining notes are on the crystal's structure and ground state.", "The ground state's band edges weren't searched for again with spin–orbit coupling, so its gap with that may be too wide.", "Calculated moments can open a gap as narrow as this crystal's in one that is really a metal, as r²SCAN's do in TaSe₂, though a real gap may also be wider."]}, "run_times": {"this_property": ["Drawing of randomly displaced supercells: 1 s on 4 vCPUs (Intel Xeon).", "r²SCAN single point, 72 runs (spin-polarised): from 81 s (80 atoms, 2×2×2 k-mesh) to 12 min (80 atoms, 18 k-points) on 16 vCPUs (AMD EPYC), summing to 3.6 h.", "phono3py and FourPhonon, phonon Boltzmann transport with three-phonon scattering and randomly sampled four-phonon processes, after a fit of force constants to given forces (8 atoms, 1,210 three-phonon q-points): 3.7 min on 16 vCPUs (AMD EPYC).", "Together these used 58 vCPU-hours."]}}